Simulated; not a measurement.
{"formula": "MgCd3Br8", "space_group": "R-3m", "property": "orbital make-up of the electronic states", "method": {"name": "r²SCAN+rVV10, with Löwdin's projections of the states", "program": "our DFT code", "known_error": "In our tests on 61 crystals, our DFT code and VASP agreed within 0.05 eV on a centre and 1 point on a share nine times in ten, but another choice of orbitals often changes a share by 10 to 60% of itself, and typically moves a centre by 0.1 eV, or by 0.3 for an early metal's d and 0.7 for a metal's p."}, "notes": ["Our DFT code projects the states on free atoms' orbitals, made orthogonal by Löwdin's method, and our own script averages over energy, so counts and shares are approximate.", "A shell's centre is the mean energy of the middle 80% of its filled states, over all its element's atoms, and its marks are the means around their 10% and 90% points. Its count includes its share of the bonds, so a formally empty shell has one too.", "In our tests against measurement (in arXiv:1505.05245 and arXiv:2007.11150), r²SCAN put the d states of Zn and Cd 1.6 to 3.2 eV too high.", "Energies are from the valence-band top, and states are counted down to −17 eV. A shell may have gaps between its marks, so its centre is a mean and needn't be a level. Weight in a distant band can pull a mark far out, and the centre too.", "The shares of the highest filled and the lowest empty state are means over any states that are degenerate with them. Those within 0.3 eV can differ, since a flatter band nearby can outweigh that state.", "These states are calculated without spin–orbit coupling, which would split Br 4p.", "The remaining notes are on the crystal's structure and ground state.", "The gap of a halide in r²SCAN+rVV10 is typically 25 to 35% too narrow, by our tests."], "caution": "Some of these results are doubtful; see the notes after them.", "structure": {"cell": {"a": 7.894, "c": 18.882}, "sites": [["Mg", "3a", 0, 0, 0], ["Cd", "9e", 0.5, 0, 0], ["Br", "6c", 0, 0, 0.2502], ["Br", "18h", 0.1617, 0.8383, 0.0817]], "relaxed_in": "r²SCAN+rVV10", "starting_structure": "a calculated one from the Alexandria database"}, "values": {"filled_shells": {"Cd 4d": {"electrons_per_atom": 10.0, "centre_eV": -6.98, "lower_mark_eV": -7.2, "upper_mark_eV": -6.8}, "Br 4p": {"electrons_per_atom": 5.6, "centre_eV": -1.44, "lower_mark_eV": -3.2, "upper_mark_eV": -0.2}}, "shares_within_0.3_eV_of_the_valence_band_top_percent": {"Br 4p": 96, "Cd 4d": 4, "the rest": 1}, "shares_within_0.3_eV_of_the_conduction_band_bottom_percent": {"Br 4p": 23, "the rest": 77}, "shares_of_the_highest_filled_state_percent": {"Br 4p": 96, "Cd 4d": 3}, "shares_of_the_lowest_empty_state_percent": {"Br 4p": 20, "the rest": 80}}, "ground_state": {"method": "r²SCAN+rVV10", "program": "our DFT code", "energy_above_hull_meV_per_atom": 5, "magnetic_order": "none"}, "notes_on_the_results": {"notes": ["The rest of the states lies in shells that aren't named, such as most elements' outer s, or in no orbital, as between the atoms. At the conduction-band bottom it is so large that the named shells are a poor description. Most metals' empty p shells aren't projected on, so their neighbours' counts and shares take in part of that weight.", "The remaining notes are on the crystal's structure and ground state.", "The crystal's relaxation began in space group C2/m with 12 atoms in the primitive cell, and ended within 0.03 Å of the higher symmetry of space group R-3m."]}, "run_times": {"this_property": ["Our DFT code, r²SCAN+rVV10 single point with density of states (12 atoms, 4×4×4 k-mesh, 9×9×9 k-mesh for the density of states): 23 s on 16 vCPUs (AMD EPYC)."]}}